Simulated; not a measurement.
{"formula": "Sc2ZrNbN4", "space_group": "P2/m", "property": "Bader charges", "method": {"name": "r²SCAN, with Bader's analysis of the density", "program": "our DFT code", "known_error": "In our tests on over 100 crystals, our DFT code's and VASP's mean charges of an element differed by 0.01 e in the median, and by about 0.3 e at most, in perchlorates, where our DFT code's match a calculation with all the electrons."}, "notes": ["A Bader charge is not an oxidation state: in a salt it's usually smaller, and in an alloy it also counts how the atoms share the space.", "Our own script averages the atoms' charges, and gives any maximum of the density on a bond between two like atoms of a non-metal or metalloid to those atoms.", "Electrons between the atoms, as in an electride, count as an atom's unless the density has a maximum there."], "values": {"mean_charges_e": {"Sc": 1.8, "Zr": 2.08, "Nb": 1.88, "N": -1.89}, "mean_basin_volumes_Å3": {"Sc": 8.7, "Zr": 10.9, "Nb": 11.6, "N": 12.6}}, "structure": {"cell": {"a": 5.476, "b": 3.162, "c": 5.529, "beta": 109.3}, "sites": [["Sc", "1a", 0, 0, 0], ["Sc", "1e", 0.5, 0.5, 0], ["Zr", "1f", 0, 0.5, 0.5], ["Nb", "1g", 0.5, 0, 0.5], ["N", "2m", 0.2522, 0, 0.7505], ["N", "2n", 0.2529, 0.5, 0.2504]], "relaxed_in": "r²SCAN", "starting_structure": "a calculated one from the Alexandria database"}, "ground_state": {"method": "r²SCAN", "program": "our DFT code", "energy_above_hull_meV_per_atom": 85, "magnetic_order": "none"}, "run_times": {"this_property": ["Our DFT code, r²SCAN single point with Bader charges (8 atoms, 960 k-points): 16 s on 16 vCPUs (Intel Xeon)."]}}